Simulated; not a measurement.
{"material": "amorphous Ge₄₁As₂₀Te₃₁Se₈", "nominal_atomic_percent": {"As": 20.0, "Ge": 41.0, "Se": 8.0, "Te": 31.0}, "how_its_cells_were_made": "A learned potential (a NEP) cooled 6 melts of about 100 atoms (starting temperature 1200 K) at 0.7 K/ps, under 0.3 GPa, and another, PET-MAD, annealed them. VASP, in r²SCAN+rVV10 without spin, then relaxed each glass's atoms and volume at 0 K. The melts were cooled under a load, which was chosen to bring six trial glasses near their measured densities. So fast a quench leaves more disorder than a real glass has, and the composition may really crystallise or unmix.", "cells": 6, "density": {"method": "The volume that VASP's r²SCAN+rVV10 gave after the learned potential's quench.", "known_error": "It was about 4% under the measured density in 32 chalcogenide glasses and films.", "g_per_cm3": 5.2}, "thermal_conductivity": {"method": "Calculated by the harmonic theory of Allen and Feldman, in r²SCAN+rVV10 without spin, by our plane-wave PAW DFT code. That relaxed each cell's atoms again at its volume, to 0.003 eV/Å, and found its force constants by perturbation theory, at 300 eV and Γ. They were interpolated to 4×4×4 wavevectors, with the long-ranged forces of the Born charges. Those forces are left out in cells 1, 2, 3, 4 and 6, and the levels there are smeared by 0.05 eV. A mode's diffusivity sums its couplings to the others by the heat flux, and we gave that sum's delta function a Gaussian's standard deviation of 0.38 to 0.39 meV, which is four spacings of the lower half of the modes. The modes have Bose–Einstein statistics, and the structure is frozen at every temperature. Anharmonicity, the long free paths of sound waves, any electrons' heat and a film's interfaces are left out.", "known_error": "It usually reads low, and it failed its check on changes. For about 35 chalcogenide glasses and films at room temperature, it gave a median of about 0.75 of the measured value, and 0.6 to 1.15 for eight in ten. Most bulk selenides read about 0.7, as did Ge₂Sb₂Te₅, the best-measured film, while one laboratory's films and two Te-rich glasses mostly read high. It followed the changes among bulk Ge–Ga–Se glasses, but among like tellurides it did worse than assuming none. Other temperatures are unchecked, and many such glasses soften or crystallise below 600 K.", "numerical_tests": "In tests on about ten chalcogenide cells, another k-point moved the value at 300 K by up to 4%, and the recommended 500 eV by about 1% at most. Leaving out the Born charges' forces lowered it by 2 to 6%. VASP's force constants, with our own sum, gave 7% more in one cell. Twice the atoms moved GeSe₂'s by −1 ± 3%.", "at_300_k_w_per_m_k": 0.165, "its_standard_error_over_the_cells": 0.004, "by_cell_at_300_k_w_per_m_k": {"1": 0.166, "2": 0.172, "3": 0.15, "4": 0.162, "5": 0.172, "6": 0.171}, "thermal_diffusivity_at_300_k_mm2_per_s": 0.12, "by_temperature_w_per_m_k": {"100 K": 0.151, "150 K": 0.159, "200 K": 0.163, "250 K": 0.164, "300 K": 0.165, "400 K": 0.166, "500 K": 0.167, "600 K": 0.167}, "notes_on_the_results": {"cautions": ["Cell 1: Its response to a field was very uneven, or off by over 10% by the program's estimate, so it was run again without the field."]}}, "minimum_thermal_conductivity": {"method": "Cahill and Pohl's formula, for comparison, with the speeds of sound from Voigt's averages of VASP's r²SCAN+rVV10 elastic constants. For those a learned potential proposed how the ions follow a strain.", "known_error": "It reads high. For about 35 chalcogenides, the value at 300 K was a median 1.3 times the measured one, and 1.1 to 2.1 for eight in ten. Such cells' Young's moduli average about 14% under the measured ones, so the speeds are probably a little low.", "longitudinal_and_transverse_speeds_km_per_s": [2.74, 1.54], "at_300_k_w_per_m_k": 0.34, "at_high_temperature_w_per_m_k": 0.34}, "thermodynamics": {"method": "Our harmonic sums over the same r²SCAN+rVV10 modes of our DFT code, at constant volume.", "known_error": "They weren't checked against measurements. They leave out anharmonicity, expansion, the glass transition and the configurational entropy.", "heat_capacity_j_per_g_k": {"100 K": 0.2, "150 K": 0.235, "200 K": 0.251, "250 K": 0.259, "300 K": 0.264, "400 K": 0.269, "500 K": 0.271, "600 K": 0.272}, "vibrational_entropy_at_300_k_j_per_k_and_mole_of_atoms": 42.0, "zero_point_energy_mev_per_atom": 24.5}, "vibrations": {"method": "Our sums over the same harmonic r²SCAN+rVV10 modes and Allen–Feldman diffusivities of our DFT code, with the cells pooled. A participation ratio is 1 where all atoms share a mode's energy equally.", "known_error": "They weren't checked against measurements. In four cells of various glasses, VASP's wavenumbers agreed within about 5 cm⁻¹ (root mean square). So small a cell describes the lowest band poorly, and overstates a localised mode's participation ratio.", "columns": ["per cent of the modes", "their mean diffusivity in mm²/s", "per cent of the conductivity at 300 K", "their mean participation ratio at Γ", "per cent of the infrared intensity at Γ, by the Born charges of cell 5"], "by_wavenumber_per_cm": {"0 to 20": [1.4, 0.69, 8.5, 0.25, 0.3], "20 to 40": [7.8, 0.325, 21.8, 0.4, 4.5], "40 to 60": [11.9, 0.231, 23.6, 0.42, 5.0], "60 to 80": [12.8, 0.176, 19.4, 0.47, 7.3], "80 to 100": [10.7, 0.126, 11.5, 0.45, 10.0], "100 to 120": [6.3, 0.079, 4.2, 0.33, 14.6], "120 to 140": [5.4, 0.044, 2.0, 0.21, 7.7], "140 to 160": [6.3, 0.036, 1.9, 0.2, 11.5], "160 to 180": [5.9, 0.031, 1.5, 0.17, 8.3], "180 to 200": [6.5, 0.024, 1.3, 0.13, 5.7], "200 to 220": [7.5, 0.027, 1.6, 0.16, 4.1], "220 to 240": [7.1, 0.025, 1.4, 0.16, 10.0], "240 to 260": [6.4, 0.02, 1.0, 0.13, 6.7], "260 to 280": [3.5, 0.011, 0.3, 0.07, 3.4], "280 to 300": [0.7, 0.002, 0.0, 0.03, 0.8]}}, "run_times": ["r²SCAN+rVV10 relaxation, perturbation theory with a field and Allen–Feldman sums in our DFT code, 2 runs (100 atoms): 1,086 to 1,112 s each on 16 vCPUs (AMD EPYC).", "r²SCAN+rVV10 relaxation, perturbation theory and Allen–Feldman sums in our DFT code, 5 runs (100 atoms): 824 to 998 s each on 16 vCPUs (AMD EPYC)."]}